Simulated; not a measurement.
{"formula": "Sc3Pd4", "space_group": "R-3", "property": "orbital make-up of the electronic states", "method": {"name": "r²SCAN, with Löwdin's projections of the states", "program": "our DFT code", "known_error": "In our tests on 61 crystals, our DFT code and VASP agreed within 0.05 eV on a centre and 1 point on a share nine times in ten, but another choice of orbitals often changes a share by 10 to 60% of itself, and typically moves a centre by 0.1 eV, or by 0.3 for an early metal's d and 0.7 for a metal's p."}, "notes": ["Our DFT code projects the states on free atoms' orbitals, made orthogonal by Löwdin's method, and our own script averages over energy, so counts and shares are approximate.", "A shell's centre is the mean energy of the middle 80% of its filled states, over all its element's atoms, and its marks are the means around their 10% and 90% points. Its count includes its share of the bonds, so a formally empty shell has one too.", "Energies are from the Fermi level, and states are counted down to −12 eV, or −17 for Sc 3d. A shell may have gaps between its marks, so its centre is a mean and needn't be a level. Weight in a distant band can pull a mark far out, and the centre too.", "Densities of states are of both spins, and are converged to about 5%, except beside narrow peaks and in dips. Those at the Fermi level are averaged over about 0.1 eV, so beside a steep edge they take in its tail.", "The rest of the states lies in shells that aren't named, such as most elements' outer s, or in no orbital, as between the atoms. Most metals' empty p shells aren't projected on, so their neighbours' counts and shares take in part of that weight.", "The d shell of Sc is wide enough to take in part of the neighbours' states, so its weight in the filled states and at the Fermi level can be too high."], "values": {"filled_shells": {"Sc 3d": {"electrons_per_atom": 1.7, "centre_eV": -2.58, "lower_mark_eV": -4.7, "upper_mark_eV": -0.3}, "Pd 4d": {"electrons_per_atom": 9.3, "centre_eV": -3.58, "lower_mark_eV": -4.7, "upper_mark_eV": -2.3}}, "states_at_the_fermi_level_per_eV_per_atom": 0.48, "mean_states_per_eV_per_atom_in_ranges_from_the_fermi_level": {"−1.5 to 0 eV": 0.41, "−0.3 to 0 eV": 0.51, "0 to 0.3 eV": 0.68, "0 to 1.5 eV": 0.86}, "shares_at_the_fermi_level_percent": {"Sc 3d": 55, "Pd 4d": 12, "the rest": 33}, "states_at_the_fermi_level_per_eV_per_atom_of_its_element": {"Sc 3d": 0.62, "Pd 4d": 0.1}}, "structure": {"cell": {"a": 12.356, "c": 5.535}, "sites": [["Sc", "18f", 0.0405, 0.215, 0.2283], ["Pd", "3a", 0, 0, 0], ["Pd", "3b", 0, 0, 0.5], ["Pd", "18f", 0.0478, 0.2599, 0.7147]], "relaxed_in": "r²SCAN", "starting_structure": "a calculated one, made by putting other elements into a structure from the Materials Project or the Crystallography Open Database and relaxing it with the learned potential PET-OMat"}, "ground_state": {"method": "r²SCAN", "program": "our DFT code", "energy_above_hull_meV_per_atom": 0, "magnetic_order": "none"}, "notes_on_the_results": {"notes": ["Within 1.5 eV of the Fermi level the density of states, per eV and atom and averaged over about 0.1 eV, is highest (1.36) at +1.40 eV. Within 1.5 eV of the Fermi level it is lowest (0.28) at −1.20 eV."]}, "run_times": {"this_property": ["Our DFT code, r²SCAN single point with density of states (14 atoms, 7×7×7 k-mesh, 14×14×14 k-mesh for the density of states): 90 s on 16 vCPUs (AMD EPYC)."]}}